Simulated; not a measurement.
{"formula": "Ni21Sn2P1.333B4.667", "space_group": "Fm-3m", "property": "random alloy", "of": {"alloy": "Ni21Sn2(P1-xBx)6", "x": 0.778}, "method": {"name": "r²SCAN on a special quasirandom cell of 87 atoms, at 0 K and without the entropy of mixing", "program": "The DFT code, and icet 4.0 for the arrangement", "known_error": "We have no test on such alloys, and in our tests on eight alloys of two metals, the mixing energy missed the measured or fitted one by 17 meV per atom on average, and by 48 in Cu–Au."}, "notes": ["In our tests two codes' mixing energies differed by up to 1.3 meV per atom, which here would be 0.04 eV in the interaction parameter.", "In our tests on metals, r²SCAN made strong magnets' moments 14% too large on average, and gave moments to many that have no magnetic order, which can also shift a mixing energy.", "The cell holds only 4 P atoms, so it is a rough stand-in for a random alloy.", "The distances are means over each shared site's 8 nearest atoms.", "r²SCAN puts grey tin, the reference for Sn, about 0.1 eV per atom too far below white tin, the metal (against the real difference in Mehl et al., arXiv:2010.07168). So a metal's formation energy can be about 0.1 eV too high for each Sn atom, as our fit to measured intermetallics also finds, with a wide scatter. That changes its energy above the hull only where elemental Sn is a competing phase."], "values": {"mixing_energy_meV_per_atom": 8.6, "interaction_parameter_eV_per_shared_site": 0.24, "formation_energy_eV_per_atom": -0.284, "net_spin_moment_μB_per_atom": 0.04, "mean_sizes_of_spin_moments_in_atomic_spheres_μB": {"Ni": 0.06}, "density_g_per_cm3": 8.7, "volume_Å3_per_atom": 10.28, "volume_above_vegards_law_percent": 0.1, "mean_nearest_neighbour_distances_Å": {"Ni–P": 2.18, "Ni–B": 2.08}}, "structure": {"cell": {"a": 10.606}, "sites": [["Ni", "4a", 0, 0, 0], ["Ni", "32f", 0.3849, 0.3849, 0.3849], ["Ni", "48h", 0, 0.1693, 0.1693], ["Sn", "8c", 0.25, 0.25, 0.25], [{"P": 0.222, "B": 0.778}, "24e", 0.2702, 0, 0]], "relaxed_in": "r²SCAN", "starting_structure": "one between the relaxed Ni21Sn2P6 and Ni21Sn2B6, both begun in the structure of Ni21Sn2P6, which is a calculated one from the Materials Project"}, "ground_state": {"method": "r²SCAN", "program": "dft", "energy_above_hull_meV_per_atom": 9}, "notes_on_the_results": {"notes": ["The mixing energy takes the end members on the cell's own k-points, and would be 8.6 meV per atom with them on their usual meshes. In our tests on small cells of metals, the k-points left errors of up to 4 meV per atom in the mixing energy.", "The cell's spins were started in the ferromagnetic order that was found for Ni21Sn2B6. No other start was tried, so a lower state may exist, and a real alloy's spins may be disordered. The mixing energy is taken from each end member's own lowest state, which for Ni21Sn2P6 has no moments.", "The structure is the supercell's average, in Ni21Sn2P6's symmetry, and the atoms lie up to 0.18 Å from its sites. A learned potential took the relaxation's first steps, and DFT finished it.", "The formation energy is relative to ferromagnetic fcc Ni, grey Sn, α-rhombohedral B and black P (measured enthalpies usually start from red P or else from white P, which lies higher)."]}, "run_times": {"this_property": ["r²SCAN single point, 5 runs (29 atoms): from 11 s (5×5×5 k-mesh, light settings) to 41 s (5×5×5 k-mesh, spin-polarised, light settings) on 4 vCPUs, summing to 2.4 min.", "r²SCAN relaxation (29 atoms, 5×5×5 k-mesh, 6 steps): 43 s on 4 vCPUs (Intel Xeon Platinum 8375C).", "r²SCAN single point with band energies (29 atoms, 5×5×5 k-mesh, bands at 47 k-points): 51 s on 4 vCPUs (AMD EPYC 9R14).", "r²SCAN single point with band energies (29 atoms, 5×5×5 k-mesh, bands at 97 k-points): 22 s on 16 vCPUs (AMD EPYC).", "r²SCAN single point with band energies (29 atoms, 5×5×5 k-mesh, bands at 9 k-points): 3 s on one H100 GPU.", "r²SCAN single point with density of states (29 atoms, 4×4×4 k-mesh, 8×8×8 k-mesh for the density of states): 52 s on 4 vCPUs (Intel Xeon).", "r²SCAN+SOC single point with density of states (29 atoms, 4×4×4 k-mesh, 8×8×8 k-mesh for the density of states): 4 s on one H100 GPU.", "The learned potential PET-OMat, first guess at the structure, which DFT may not use (29 atoms): 13 s on 4 vCPUs (AMD EPYC).", "r²SCAN single point, 4 runs (29 atoms): from 12 s (5×5×5 k-mesh, light settings) to 23 s (128 k-points, spin-polarised, light settings) on 4 vCPUs (AMD EPYC), summing to 70 s.", "r²SCAN single point, 11 runs: from 13 s (29 atoms, 256 k-points, spin-polarised, light settings) to 23 min (87 atoms, 140 k-points, spin-polarised) on 16 vCPUs (AMD EPYC), summing to 42 min.", "r²SCAN relaxation, 2 runs (spin-polarised): 22 s (29 atoms, 5×5×5 k-mesh, 5 steps) and 9.8 min (87 atoms, 50 k-points, 4 steps) on 16 vCPUs (AMD EPYC).", "r²SCAN single point with band energies (29 atoms, 8×8×8 k-mesh, bands at 47 k-points, spin-polarised): 48 s on 16 vCPUs (AMD EPYC).", "The learned potential PET-OMat, relaxations of the shaken end members, with the choice of their supercell (87 atoms): 49 s on 4 vCPUs (AMD EPYC).", "icet and the learned potential PET-OMat, search for a special quasirandom structure, and its relaxation to start DFT from (87 atoms): 50 s on 4 vCPUs (AMD EPYC).", "Together these used 15 vCPU-hours and 7 s of an H100.", "Of these, the runs added for a random alloy's supercell (methods run: r²SCAN, a learned potential) used 15 vCPU-hours and 3 s of an H100.", "A calculation may also rest on runs that weren't added for it.", "Its runs, timed or not, include those on its pure end members."]}}